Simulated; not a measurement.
{"formula": "Mg2CdS3", "space_group": "Fdd2", "property": "core-level shift in X-ray photoemission", "of": {"line": "Cd 3d", "reference": "cadmium, in space group 194"}, "method": {"name": "r²SCAN without spin–orbit coupling, with a core electron taken out of one atom in a supercell of 72 atoms, and the valence electrons relaxed (ΔSCF). Our own script subtracts the reference crystal's result", "program": "VASP 6.6.1, with our DFT code and pydefect 0.10.1 for a charged supercell's images", "known_error": "In our tests on 31 lines of mostly covalent crystals with a gap and no oxygen or halogen, it missed the measured shifts by 0.3 eV on average, usually too high, and by about 0.9 in diamond, AlN and ZnS, while in ionic oxides most shifts were about 1 eV too high."}, "notes": ["The hole leaves the supercell charged. The screening part includes a correction of +0.41 eV for its periodic images, with the electrons' permittivity of 4.2 to 4.3 that our DFT code gives in r²SCAN.", "Counted from the valence band's top, as the known error's measurements of such crystals are too, a shift tells as much of that top as of the atom's charge. Counted from the Fermi level, as most spectra are, the line would lie higher by up to that top's real distance from the conduction band. The top is r²SCAN's, whose error differs between kinds of state, so a small shift between two crystals with unlike tops may be the functional's.", "A positive shift is a higher binding energy than the reference's. The initial-state part is from the level's depth in the ground state, and the screening part is positive where the hole is screened less well than in the reference. Satellites, vibrations and surfaces are left out.", "The level's depth is from the crystal's own cell, and the screening part from two runs of the supercell with the same settings, with the hole and without. There the hole's atom is a species of its own, and the others may have softer PAW files.", "The reference was calculated at its measured structure.", "The remaining notes are on the crystal's structure and ground state.", "The gap in r²SCAN is typically 20 to 30% too narrow, by our tests."], "structure": {"cell": {"a": 8.102, "b": 24.308, "c": 11.464}, "sites": [["Mg", "8a", 0, 0, 0], ["Mg", "8a", 0, 0, 0.4994], ["Mg", "16b", 0.0008, 0.166, 0.4989], ["Cd", "16b", 0.0007, 0.3319, 0.4992], ["S", "16b", 0.0003, 0.2464, 0.3703], ["S", "16b", 0.0077, 0.0814, 0.8751], ["S", "16b", 0.0073, 0.4171, 0.8775]], "relaxed_in": "r²SCAN", "starting_structure": "a calculated one from the Alexandria database"}, "values": {"binding_energy_from_the_valence_band_top_eV": 403.72, "binding_energy_shift_eV": -1.48, "initial_state_part_eV": -2.82, "screening_part_eV": 1.33, "counted_from": "the valence band's top", "reference_counted_from": "the Fermi level"}, "ground_state": {"method": "r²SCAN", "program": "our DFT code", "energy_above_hull_meV_per_atom": 21, "magnetic_order": "none"}, "run_times": {"this_property": ["Our DFT code, r²SCAN DFPT permittivity and Born charges with their ground state (24 atoms, 25 k-points, further k-points of its own for the field's response): 65 s on 16 vCPUs (AMD EPYC).", "pydefect, image-charge correction: 2 s on 4 vCPUs (AMD EPYC).", "Its runs, timed or not, include those on its reference."]}}